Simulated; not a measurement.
{"formula": "Fr3Ce(PO4)2", "space_group": "P-3m1", "property": "refractive index and optical absorption", "method": {"name": "r²SCAN+U by independent particles, moved to HSE06's gap, without excitons, local fields, phonons or spin–orbit coupling", "program": "dft", "known_error": "We have no test on magnets, and in our tests on 54 other crystals with direct gaps over 1.2 eV, it missed the refractive index measured below the gap by 3% on average."}, "notes": ["In a magnet one shift for all transitions is crude, and those within an ion's own shell, which colour many such crystals, are missing. r²SCAN+U misplaces the f levels of Ce, so the transitions from or to them are unreliable.", "Spin–orbit coupling, which is left out, splits a partly filled f shell, and may change the gap and this spectrum markedly.", "The onsets share the error of HSE06's gap. We have no test on such magnets, and in our tests on 44 magnetic insulators of 3d metals HSE06 missed the measured gap by 0.7 eV on average.", "The remaining notes are on the crystal's structure and ground state.", "Nearly all the compounds of Fr from which the hull is built are copies of like elements' compounds, so a missing competing phase is likelier than usual.", "In our tests on UO₂, CeO₂ and CeF₃, the gap in r²SCAN+U was about 1 to 3 eV too narrow (against the measured gaps in Chen and Kaltsoyannis, J. Phys. Chem. C 126, 11426, 2022; Lukens et al., Chemical Science, 2023; and Itoh et al., Journal of Luminescence, 2009).", "r²SCAN+U can choose the wrong magnetic order, or give one to a crystal that really has none."], "caution": "The crystal's structure or ground state is in some doubt; see the notes after the results.", "structure": {"cell": {"a": 5.982, "c": 8.738}, "sites": [["Fr", "1a", 0, 0, 0], ["Fr", "2d", "1/3", "2/3", 0.2324], ["Ce", "1b", 0, 0, 0.5], ["P", "2d", "1/3", "2/3", 0.7119], ["O", "2d", "1/3", "2/3", 0.8864], ["O", "6i", 0.192, 0.808, 0.6513]], "relaxed_in": "r²SCAN+U (U = 1 eV on Ce)", "starting_structure": "a guess, made by putting other elements into another crystal's structure, with its cell estimated from like compounds, by learned potentials and a fit to DFT's volumes"}, "values": {"refractive_index_at_long_wavelengths": 1.68, "electronic_permittivity": 2.82, "refractive_index_at_589_nm": 1.7, "refractive_index_at_589_nm_by_polarisation": {"across c": 1.7, "along c": 1.68}, "birefringence_at_long_wavelengths": 0.024, "birefringence_at_589_nm": 0.025, "abbe_number": 68, "onset_of_direct_absorption_at_1_per_μm_eV": 5.49, "onset_above_band_gap_eV": 1.36, "onset_of_direct_absorption_at_10_per_μm_eV": 7.27, "direct_absorption_at_589_nm_per_μm": 0, "efficiency_of_an_ideal_solar_cell_0.5_μm_thick_by_direct_absorption_percent": 0.0}, "ground_state": {"method": "r²SCAN+U", "program": "dft", "energy_above_hull_meV_per_atom": 0, "magnetic_order": "ferromagnetic", "kind_of_order_is_decided_in_this_method": false}, "notes_on_the_results": {"notes": ["Every transition is moved up by 1.92 eV, which makes the least direct gap 4.13 eV, as in HSE06. That is also its band gap.", "The transition across r²SCAN+U's least direct gap, at L, is forbidden or nearly so: its Kane energy 2|p|²/m is under 0.01 eV. No transition at that point up to 3.0 eV higher has a mean Kane energy of 1 eV.", "Direct absorption that is under 1 per μm, but can still matter in a thick piece, begins at the least direct gap of 4.13 eV.", "Some polarisation reaches 1 per μm at 5.28 eV, and at 5.67 eV all of them do, a spread of 0.38 eV. By axis, it is first reached at 5.67 eV across c and 5.28 eV along c.", "Up to 11 eV, the mean ε₂, smoothed by 0.1 eV, has peaks of 0.48 at 7.4 eV and 2.2 at 9.6 eV.", "The remaining notes are on the crystal's structure and ground state.", "The magnetic order is undecided, since the lowest states are too close to rank with confidence."]}, "run_times": {"this_property": ["HSE06 single point with band energies (14 atoms, 36 k-points, bands at 4 k-points, spin-polarised): 7.8 min on 32 vCPUs (Intel Xeon).", "r²SCAN+U single point with independent-particle optics, 2 runs (14 atoms, 288 k-points, spin-polarised): 36 s (1 k-point for the optics, 35 empty bands) and 9.5 min (65 empty bands, k·p interpolation between the k-points) on 16 vCPUs (Intel Xeon).", "Together these used 6.8 vCPU-hours."]}}